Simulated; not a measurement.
{"material": "amorphous SiO₂/largely crystalline HfO₂ with an oxide layer of 75% Tb and 25% Ti", "family": "dipole layers between amorphous silica and largely crystalline hafnia", "design": {"dopant": "Ti", "codopant": "Tb", "share": 75}, "added_cations_1e14_per_cm2": {"Tb": 5.44, "Ti": 1.81}, "method": "Learned potentials made this structure. NEP89 quenched the two films, and PET-MAD relaxed them, and then, with every mass set to 25 u, melted the middle of the stack at 5000 K, held it at 3200 K for 4.5 ps, cooled it to 1400 K in 9 ps and then to 100 K, and relaxed it. r²SCAN in our DFT code at 500 eV (PAW, Γ point, dipole correction) then relaxed it for up to 12 steps, towards 0.12 eV/Å. Atoms tagged 0 stayed where the potentials put them, and those tagged 2 moved as one body. The undoped stacks' and crystalline oxides' values were calculated beforehand in our DFT code, with the same PAW files. A threshold shift is the vacuum step of a blank, which is the same stack with a layer of HfO₂, less this stack's. The learned potential is poor for open 4f shells, so it melted Y in place of Tb, and only the DFT relaxation tells the two apart. There Tb is trivalent, with its 4f electrons held in the core, so their levels are left out of the gap.", "check_against_measurements": "This method missed its check: for six elements, differences between mean shifts were 0.32 V off, where 0.25 was allowed and predicting no change gives 0.44. That supports a large change's direction, and not its size. The other quantities are unchecked. No measured shift was compared for Tb. Measured with Ti alone, in other stacks: about +0.25 V for 1 nm of its oxide (Maeng et al., Applied Physics Letters 96, 082905, 2010).", "limits": "There is no silicon channel, gate metal or fixed charge, and the layer was put at the interface by hand. The potentials have no explicit long-range electrostatics. PET-MAD's energies favour large dipoles more than r²SCAN's do, so it probably exaggerates differences between layers. The slab's free faces can set its gap. The melt's height is fixed by an assumed volume for each oxide, which the added thickness mostly repeats.", "note": "This is one small glass. Its step scatters from glass to glass by 0.6 to 1.2 V, depending on the layer, so only the mean of many is a prediction. A state's shares are as our DFT code divides it among the atoms, and another division would give other shares.", "caution": "Some of these results are doubtful; see the notes after them.", "zero_of_the_shifts": "The blank only adds HfO₂ to HfO₂, which should shift nothing, yet its vacuum step lies 0.26 ± 0.05 V from that of the stack with no layer, for an unknown cause. So the zero of these shifts is unsure by about that much, and those from the blank were mostly more negative than the measured ones. This layer's mean shift is negative from the blank and positive from the stack with no layer, so the calculation doesn't show which way it moves a threshold.", "threshold_shift_of_all_cells_V": {"mean": -0.257, "standard_error": 0.068, "cells": 128, "mean_from_the_stack_with_no_layer": 0.008}, "r2SCAN": {"vacuum_step_hafnia_less_silica_eV": -1.222, "slab_gap_eV": 2.689, "highest_filled_state_shares": {"O": 0.95, "Si": 0.0, "Hf": 0.02, "Ti": 0.0, "Tb": 0.03}, "lowest_empty_state_shares": {"O": 0.24, "Si": 0.0, "Hf": 0.05, "Ti": 0.7, "Tb": 0.01}, "threshold_shift_V": 0.246, "largest_force_left_eV_per_angstrom": 0.107, "dopants": {"Tb": {"effective_coordination_number": 5.3, "oxygen_bond_angstrom": 2.276, "share_of_its_oxygens_on_Si": 0.44, "share_of_its_oxygens_on_Hf": 0.44}, "Ti": {"effective_coordination_number": 4.5, "oxygen_bond_angstrom": 1.897, "share_of_its_oxygens_on_Si": 0.0, "share_of_its_oxygens_on_Hf": 0.8}}, "Si_O_Si_bridges": 47, "oxygens_on_one_Si": 4, "O_O_bonds": 0}, "structure_from_the_learned_potentials": {"cell_angstrom": [10.5, 10.5, 29.0], "elements": "O O O O O O Si O Si Si Si O O O O O Si Si Si O O O O O O Si Si Si O O O Si O O O O Si O O O O Si O O O O Si Si O O Si Si O O Si O O O O O Si Si Si Si O O O Si O O O Si O O Hf O O Hf O Hf O O O Hf O Hf O O O O Hf O Hf Hf Hf Hf O O O O O O Hf O O O Hf O Hf O O O O Hf O O Hf Hf O O O Hf O O Hf O Hf O O O Hf Hf O O O Hf Hf O O O O Hf O O O O O O O Ti O Ti Tb O Tb O Tb Tb Tb O O O O Tb O", "tags": "101110011011010001010010011000100001011110010000100011110011111001010101211122122221221112212111211211222111121122221212211221122111221221112221111111111111111111111", "positions_angstrom": [[7.741, 2.682, 9.614], [5.072, 6.774, 6.376], [5.885, 5.812, 9.689], [7.939, 4.488, 11.58], [0.85, 8.248, 11.929], [7.881, 7.636, 6.039], [1.552, 8.604, 6.382], [5.985, 8.372, 10.658], [4.235, 5.739, 9.639], [4.148, 9.952, 6.214], [8.146, 0.32, 11.73], [3.359, 9.134, 11.464], [2.979, 3.093, 6.284], [3.483, 1.978, 12.238], [3.766, 5.393, 8.106], [9.77, 1.144, 8.471], [4.413, 2.364, 6.515], [4.437, 8.059, 11.029], [8.202, 1.289, 8.875], [3.713, 5.009, 10.973], [1.189, 4.68, 7.866], [5.832, 3.13, 6.207], [1.664, 0.242, 12.082], [2.469, 7.542, 7.246], [9.342, 5.638, 5.318], [0.918, 6.69, 11.43], [3.336, 0.36, 11.86], [9.357, 4.074, 5.765], [6.7, 7.83, 8.231], [0.802, 9.751, 7.245], [1.076, 6.567, 9.838], [0.252, 5.694, 8.726], [4.373, 0.968, 5.667], [9.897, 6.681, 7.726], [2.63, 5.498, 5.783], [8.144, 6.899, 10.332], [3.447, 0.871, 8.668], [8.26, 1.926, 12.01], [0.556, 9.826, 9.812], [5.842, 2.973, 11.51], [3.799, 7.312, 9.749], [7.42, 2.819, 6.487], [1.883, 1.278, 8.485], [4.125, 4.242, 13.311], [0.444, 3.66, 5.677], [4.423, 2.023, 8.104], [1.805, 4.212, 6.409], [0.62, 0.262, 8.485], [7.275, 10.219, 12.928], [3.784, 10.035, 7.807], [9.432, 7.019, 6.186], [6.34, 7.835, 6.653], [4.009, 10.298, 13.371], [9.688, 4.862, 9.623], [6.683, 7.235, 9.714], [1.951, 5.985, 12.437], [8.34, 2.939, 5.079], [7.462, 1.465, 7.42], [4.497, 7.038, 12.3], [3.745, 0.633, 10.23], [4.743, 2.837, 12.699], [8.864, 5.546, 10.833], [3.616, 5.679, 12.669], [3.541, 6.37, 6.832], [8.438, 3.956, 7.163], [7.89, 0.176, 10.077], [2.795, 9.296, 5.509], [7.406, 3.015, 11.162], [5.598, 9.187, 6.089], [9.614, 10.111, 12.055], [0.24, 7.899, 5.642], [0.573, 9.801, 11.405], [7.773, 3.129, 21.903], [1.017, 10.213, 17.963], [2.196, 6.602, 19.739], [6.54, 1.58, 19.595], [7.772, 10.13, 21.904], [3.934, 1.375, 22.4], [1.185, 1.332, 20.091], [1.269, 6.624, 23.495], [7.817, 1.377, 23.86], [10.301, 6.626, 22.101], [10.3, 3.126, 22.103], [7.824, 3.204, 19.785], [2.564, 4.875, 23.871], [1.269, 3.124, 23.496], [1.15, 8.392, 19.879], [3.699, 1.348, 20.2], [6.43, 4.628, 19.254], [7.816, 4.877, 23.858], [6.524, 3.124, 23.49], [3.668, 8.365, 20.282], [9.186, 4.876, 22.388], [2.433, 3.112, 19.696], [7.57, 6.568, 19.771], [7.586, 10.119, 19.782], [0.123, 1.375, 23.916], [9.034, 10.24, 18.413], [6.181, 9.954, 18.293], [5.377, 1.374, 23.921], [8.779, 4.924, 20.349], [3.655, 10.032, 18.29], [1.27, 10.124, 23.496], [0.122, 4.876, 23.917], [2.523, 6.628, 21.914], [6.394, 8.309, 20.157], [2.682, 6.504, 16.138], [9.36, 5.11, 16.201], [4.964, 1.172, 18.403], [10.299, 10.124, 22.104], [8.898, 8.374, 20.19], [6.178, 6.798, 18.077], [5.047, 10.125, 22.108], [6.523, 6.624, 23.489], [2.564, 1.378, 23.872], [5.376, 8.374, 23.921], [4.998, 8.37, 18.72], [9.187, 1.375, 22.388], [8.973, 1.414, 20.298], [2.522, 3.129, 21.913], [7.774, 6.629, 21.903], [0.182, 4.718, 17.672], [1.164, 7.193, 14.967], [2.564, 8.377, 23.87], [3.936, 8.374, 22.398], [3.611, 6.727, 18.223], [10.112, 8.355, 18.39], [5.376, 4.875, 23.921], [7.816, 8.376, 23.858], [5.393, 2.248, 14.057], [2.304, 10.098, 19.809], [10.287, 1.391, 18.675], [0.122, 8.374, 23.918], [5.047, 3.125, 22.108], [5.381, 1.48, 16.516], [6.524, 10.124, 23.49], [9.187, 8.375, 22.388], [8.909, 6.641, 18.325], [4.027, 3.155, 18.288], [9.507, 8.417, 16.523], [5.048, 6.624, 22.106], [3.934, 4.874, 22.4], [2.522, 10.131, 21.914], [3.704, 4.948, 20.127], [0.95, 9.889, 14.872], [3.474, 6.349, 14.308], [10.02, 5.984, 11.924], [8.788, 7.048, 14.271], [7.111, 9.01, 15.427], [2.027, 10.172, 16.281], [2.689, 1.267, 16.016], [4.794, 5.06, 18.383], [5.77, 0.073, 14.643], [1.191, 4.834, 19.648], [10.39, 5.67, 14.404], [1.048, 6.729, 17.898], [9.103, 9.134, 14.471], [2.57, 8.526, 13.738], [3.976, 2.994, 15.741], [9.164, 3.103, 18.283], [1.6, 4.758, 16.157], [4.527, 5.031, 16.596], [3.188, 8.675, 15.923], [7.876, 6.99, 16.306], [1.171, 2.856, 18.065]]}, "structure_after_r2SCAN": {"cell_angstrom": [10.5, 10.5, 29.0], "elements": "O O O O O O Si O Si Si Si O O O O O Si Si Si O O O O O O Si Si Si O O O Si O O O O Si O O O O Si O O O O Si Si O O Si Si O O Si O O O O O Si Si Si Si O O O Si O O O Si O O Hf O O Hf O Hf O O O Hf O Hf O O O O Hf O Hf Hf Hf Hf O O O O O O Hf O O O Hf O Hf O O O O Hf O O Hf Hf O O O Hf O O Hf O Hf O O O Hf Hf O O O Hf Hf O O O O Hf O O O O O O O Ti O Ti Tb O Tb O Tb Tb Tb O O O O Tb O", "tags": "101110011011010001010010011000100001011110010000100011110011111001010101211122122221221112212111211211222111121122221212211221122111221221112221111111111111111111111", "positions_angstrom": [[7.779, 2.706, 9.583], [5.072, 6.774, 6.376], [5.9, 5.822, 9.693], [7.904, 4.531, 11.548], [0.763, 8.286, 11.905], [7.881, 7.636, 6.039], [1.552, 8.604, 6.382], [5.991, 8.403, 10.642], [4.251, 5.752, 9.622], [4.148, 9.952, 6.214], [8.129, 0.376, 11.704], [3.327, 9.129, 11.42], [2.979, 3.093, 6.284], [3.46, 2.007, 12.186], [3.766, 5.393, 8.106], [9.77, 1.144, 8.471], [4.413, 2.364, 6.515], [4.441, 8.082, 11.002], [8.202, 1.289, 8.875], [3.703, 5.012, 10.934], [1.189, 4.68, 7.866], [5.832, 3.13, 6.207], [1.656, 0.283, 12.024], [2.469, 7.542, 7.246], [9.342, 5.638, 5.318], [0.901, 6.745, 11.382], [3.327, 0.373, 11.829], [9.357, 4.074, 5.765], [6.7, 7.83, 8.231], [0.802, 9.751, 7.245], [1.069, 6.61, 9.796], [0.252, 5.694, 8.726], [4.373, 0.968, 5.667], [9.897, 6.681, 7.726], [2.63, 5.498, 5.783], [8.162, 6.934, 10.318], [3.447, 0.871, 8.668], [8.241, 1.981, 11.985], [0.547, 9.814, 9.792], [5.815, 2.993, 11.378], [3.827, 7.327, 9.713], [7.42, 2.819, 6.487], [1.883, 1.278, 8.485], [4.136, 4.262, 13.238], [0.444, 3.66, 5.677], [4.423, 2.023, 8.104], [1.805, 4.212, 6.409], [0.62, 0.262, 8.485], [7.265, 10.256, 12.882], [3.784, 10.035, 7.807], [9.432, 7.019, 6.186], [6.34, 7.835, 6.653], [4.0, 10.317, 13.309], [9.682, 4.86, 9.606], [6.687, 7.252, 9.716], [1.987, 6.096, 12.347], [8.34, 2.939, 5.079], [7.462, 1.465, 7.42], [4.534, 7.041, 12.252], [3.779, 0.63, 10.218], [4.742, 2.864, 12.588], [8.858, 5.563, 10.803], [3.622, 5.708, 12.619], [3.541, 6.37, 6.832], [8.438, 3.956, 7.163], [7.856, 0.196, 10.066], [2.795, 9.296, 5.509], [7.394, 3.055, 11.111], [5.598, 9.187, 6.089], [9.607, 10.206, 12.015], [0.24, 7.899, 5.642], [0.552, 9.842, 11.381], [7.574, 3.158, 21.689], [0.848, 10.231, 17.773], [1.994, 6.623, 19.559], [6.356, 1.591, 19.411], [7.573, 10.159, 21.69], [3.735, 1.404, 22.187], [0.993, 1.354, 19.892], [1.07, 6.653, 23.282], [7.617, 1.406, 23.647], [10.102, 6.655, 21.888], [10.101, 3.155, 21.89], [7.645, 3.221, 19.58], [2.364, 4.904, 23.658], [1.07, 3.153, 23.282], [0.958, 8.417, 19.688], [3.51, 1.363, 20.002], [6.247, 4.628, 19.075], [7.617, 4.906, 23.645], [6.324, 3.153, 23.276], [3.479, 8.403, 20.069], [8.987, 4.904, 22.174], [2.246, 3.119, 19.49], [7.371, 6.582, 19.566], [7.397, 10.14, 19.563], [-0.076, 1.404, 23.702], [8.847, 10.254, 18.194], [5.987, 9.977, 18.079], [5.178, 1.403, 23.708], [8.6, 4.947, 20.128], [3.462, 10.072, 18.08], [1.07, 10.153, 23.282], [-0.077, 4.905, 23.704], [2.324, 6.657, 21.7], [6.2, 8.337, 19.937], [2.533, 6.477, 16.026], [9.185, 5.098, 16.052], [4.787, 1.207, 18.222], [10.1, 10.153, 21.891], [8.702, 8.4, 19.986], [5.955, 6.778, 17.9], [4.848, 10.154, 21.895], [6.324, 6.652, 23.276], [2.365, 1.407, 23.659], [5.177, 8.402, 23.707], [4.807, 8.394, 18.506], [8.987, 1.404, 22.175], [8.79, 1.432, 20.082], [2.322, 3.158, 21.699], [7.575, 6.657, 21.689], [-0.005, 4.705, 17.503], [1.056, 7.172, 14.802], [2.365, 8.406, 23.656], [3.737, 8.403, 22.185], [3.411, 6.739, 18.061], [9.926, 8.363, 18.196], [5.177, 4.903, 23.707], [7.616, 8.405, 23.644], [5.427, 2.269, 13.916], [2.113, 10.12, 19.608], [10.102, 1.403, 18.471], [-0.077, 8.402, 23.704], [4.848, 3.153, 21.895], [5.363, 1.584, 16.388], [6.324, 10.152, 23.277], [8.988, 8.403, 22.174], [8.694, 6.683, 18.126], [3.848, 3.169, 18.112], [9.393, 8.38, 16.324], [4.849, 6.653, 21.893], [3.735, 4.903, 22.186], [2.322, 10.16, 21.7], [3.527, 4.976, 19.938], [0.946, 9.869, 14.745], [3.438, 6.36, 14.237], [10.042, 5.971, 11.869], [8.687, 6.995, 14.072], [7.034, 8.96, 15.276], [1.98, 10.17, 16.177], [2.673, 1.26, 15.899], [4.614, 5.094, 18.231], [5.753, 0.103, 14.597], [1.017, 4.837, 19.465], [10.298, 5.589, 14.284], [0.855, 6.727, 17.728], [9.055, 9.069, 14.289], [2.537, 8.488, 13.658], [3.921, 3.017, 15.55], [8.982, 3.11, 18.075], [1.402, 4.762, 15.98], [4.307, 5.049, 16.448], [3.095, 8.623, 15.857], [7.689, 6.962, 16.077], [0.995, 2.859, 17.86]]}, "notes_on_the_results": {"known_limit": "Where our DFT code holds a lanthanide's 4f shell in the core, it uses pslibrary's PAW files with an added f projector. That projector was set by agreement with VASP, so a repeat in VASP isn't wholly independent. "}, "run_times": ["melt and quench of 2 cells with the learned potential PET-MAD, 64 runs (165 atoms): 2,053 to 5,616 s each on 4 vCPUs (AMD EPYC, Intel Xeon).", "r²SCAN relaxation in our DFT code, 128 runs (165 atoms): 130 to 933 s each on 16 vCPUs (AMD EPYC, Intel Xeon).", "HSE06 single point in our DFT code, 4 runs (165 atoms): 661 to 766 s each on 16 vCPUs (AMD EPYC)."]}